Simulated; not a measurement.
{"material": "amorphous As₃₀Ge₁₁Si₁₁Te₄₈", "nominal_atomic_percent": {"As": 30.0, "Ge": 11.0, "Si": 11.0, "Te": 48.0}, "how_its_cells_were_made": "A learned potential (a NEP) cooled 6 melts of about 100 atoms (starting temperature 1200 K) at 0.7 K/ps, under 0.3 GPa, and another, PET-MAD, annealed them. VASP, in r²SCAN+rVV10 without spin, then relaxed each glass's atoms and volume at 0 K. The melts were cooled under a load, which was chosen to bring six trial glasses near their measured densities. So fast a quench leaves more disorder than a real glass has, and the composition may really crystallise or unmix.", "cell": "Number 4 of 6. One cell's values scatter about the glass's.", "atoms_in_the_cell": {"As": 30, "Ge": 11, "Si": 11, "Te": 48}, "structure": {"method": "A learned potential's quench, last relaxed in r²SCAN+rVV10 by our DFT code.", "cubic_cell_side_angstrom": 14.74, "positions_angstrom": {"As": [[7.26, 9.16, 14.32], [4.42, 4.34, 12.0], [10.75, 5.35, 9.41], [10.43, 7.72, 10.21], [4.38, 13.27, 2.34], [1.23, 8.16, 8.27], [7.47, 4.07, 9.74], [6.62, 4.95, 7.6], [12.07, 12.27, 1.74], [5.48, 9.95, 1.09], [10.08, 11.73, 13.01], [0.16, 13.06, 11.88], [5.6, 13.46, 5.57], [13.21, 5.26, 9.01], [2.98, 11.48, 3.54], [1.17, 2.15, 11.37], [1.79, 14.57, 10.79], [0.17, 6.61, 13.32], [6.71, 11.49, 4.58], [0.29, 3.23, 0.75], [7.6, 10.69, 7.88], [7.84, 7.14, 7.43], [6.86, 6.06, 11.07], [3.14, 12.9, 5.55], [2.48, 5.25, 10.69], [5.21, 3.01, 10.04], [3.51, 10.19, 13.18], [12.69, 12.21, 5.85], [1.71, 5.04, 14.56], [12.9, 8.24, 1.57]], "Ge": [[13.11, 10.44, 0.48], [14.54, 1.98, 13.39], [13.33, 5.44, 6.52], [2.77, 5.02, 6.79], [6.31, 12.88, 7.9], [11.06, 4.44, 3.54], [7.61, 3.38, 1.97], [10.82, 3.14, 14.25], [4.23, 2.33, 4.62], [11.66, 1.7, 5.71], [13.61, 1.34, 9.83]], "Si": [[10.36, 12.24, 6.3], [9.97, 11.74, 0.68], [4.8, 10.15, 4.38], [0.34, 7.96, 0.57], [9.89, 5.94, 7.24], [12.09, 11.07, 3.85], [3.11, 11.24, 7.25], [6.36, 11.93, 2.26], [8.4, 5.61, 12.83], [2.16, 7.23, 12.09], [8.1, 7.61, 9.76]], "Te": [[11.63, 2.23, 8.4], [8.49, 3.1, 13.05], [12.64, 13.6, 10.44], [2.56, 1.97, 1.26], [12.35, 10.46, 12.74], [11.14, 0.89, 0.72], [0.87, 6.74, 5.96], [7.49, 6.43, 0.41], [8.12, 13.42, 1.19], [10.01, 11.34, 8.66], [4.04, 6.25, 8.81], [5.83, 11.73, 13.09], [11.49, 7.18, 5.78], [13.58, 14.59, 5.28], [13.7, 3.5, 4.85], [8.22, 5.31, 3.88], [8.79, 3.79, 6.15], [4.1, 12.4, 9.26], [4.16, 4.96, 4.59], [12.45, 3.02, 12.23], [13.6, 7.88, 9.34], [1.97, 1.28, 3.9], [2.05, 9.51, 11.02], [5.35, 4.69, 0.98], [10.48, 7.03, 12.74], [13.9, 9.29, 3.74], [4.06, 13.41, 14.48], [14.5, 14.21, 14.12], [6.38, 1.5, 3.46], [10.83, 14.25, 12.47], [1.0, 10.42, 0.37], [5.98, 0.73, 11.1], [5.56, 8.19, 3.03], [0.66, 10.6, 7.5], [9.83, 10.32, 4.66], [9.35, 9.36, 1.18], [1.75, 6.5, 2.03], [4.32, 9.11, 6.61], [10.22, 1.87, 3.14], [4.19, 7.68, 13.55], [4.36, 1.66, 7.14], [1.82, 2.68, 7.51], [9.07, 14.27, 5.91], [6.74, 9.71, 10.14], [11.47, 5.16, 0.98], [0.57, 14.48, 8.41], [7.66, 0.16, 8.87], [3.38, 2.15, 12.96]]}}, "density": {"method": "The volume that VASP's r²SCAN+rVV10 gave after the learned potential's quench.", "known_error": "It was about 4% under the measured density in 32 chalcogenide glasses and films.", "g_per_cm3": 4.92}, "thermal_conductivity": {"method": "Calculated by the harmonic theory of Allen and Feldman, in r²SCAN+rVV10 without spin, by our plane-wave PAW DFT code. That relaxed the cell's atoms again at its volume, to 0.003 eV/Å, and found its force constants by perturbation theory, at 300 eV and Γ. They were interpolated to 4×4×4 wavevectors. The long-ranged forces of the Born charges are left out in this cell, where the filled and empty levels at that k-point, which may be a defect's, lie within 0.5 eV, and the levels there are smeared by 0.05 eV. A mode's diffusivity sums its couplings to the others by the heat flux, and we gave that sum's delta function a Gaussian's standard deviation of 0.36 meV, which is four spacings of the lower half of the modes. The modes have Bose–Einstein statistics, and the structure is frozen at every temperature. Anharmonicity, the long free paths of sound waves, any electrons' heat and a film's interfaces are left out.", "known_error": "It usually reads low, and it failed its check on changes. For about 35 chalcogenide glasses and films at room temperature, it gave a median of about 0.75 of the measured value, and 0.6 to 1.15 for eight in ten. Most bulk selenides read about 0.7, as did Ge₂Sb₂Te₅, the best-measured film, while one laboratory's films and two Te-rich glasses mostly read high. It followed the changes among bulk Ge–Ga–Se glasses, but among like tellurides it did worse than assuming none. Other temperatures are unchecked, and many such glasses soften or crystallise below 600 K.", "at_300_k_w_per_m_k": 0.119, "along_x_y_and_z_at_300_k_w_per_m_k": [0.123, 0.109, 0.125], "by_temperature_w_per_m_k": {"100 K": 0.111, "150 K": 0.116, "200 K": 0.118, "250 K": 0.119, "300 K": 0.119, "400 K": 0.12, "500 K": 0.12, "600 K": 0.12}}, "run_times": ["r²SCAN+rVV10 relaxation, perturbation theory and Allen–Feldman sums in our DFT code (100 atoms): 906 s on 16 vCPUs (AMD EPYC)."]}